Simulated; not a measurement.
{"formula": "Mg3CdTe4", "space_group": "P-43m", "property": "a dopant's or impurity's charge states, levels and formation energy", "of": {"defect": "O on Te's site"}, "series": ["Guests on Te's site in Mg3CdTe4 (P-43m)", "O on Te's site in different crystals"], "results": {"r²SCAN+rVV10": {"method": {"name": "r²SCAN+rVV10 supercell at one k-point, searched from several starting structures in PBEsol, corrected for its size, and set against HSE06's band edges, with the energies of the states that are stable or nearly so from a larger supercell of 96 atoms", "program": "VASP 6.6.1 for the supercells and the alignment of the band edges, and our DFT code for the host's permittivities, gap in HSE06 and competing phases, with our own scripts for the search, the relaxations and the size correction", "known_error": "As it's run here, against 16 measured levels of s and p elements on a site (12 in Si or Ge), this method was 0.09 eV off on average, or 7% of the gap (34% at worst), where guessing mid-gap is 31% off. That passed our mark. It gave no value for 2 more. The tests of the method as it's run here weren't blind: the calculation, and our rules for which values count, were refined after results on those cases had been seen, though nothing was fitted to them. Localised holes have come out as much as 0.8 eV too deep, which for Zn in Ga₂O₃ was 108% of the measured depth. Formation energies were checked only for 8 interstitial 3d metals in Si, and were 0.43 eV (16%) from measured ones on average, and mostly too low.", "formation_energies": "They are VASP's, all raised by 0.12 eV, which is our DFT code's difference from it on single points at a charge of 0, each with its own elements. That is because VASP's PAW files here are lighter."}, "values": {"host_band_gap_in_HSE06_eV": 2.75, "stable_charges": [1, 0, -1, -2], "transition_levels": [{"charges": "+1/0", "rests_on": "the carrier's orbital in the distorted cell without it, which avoids self-interaction", "above_valence_band_eV": 0.08, "below_conduction_band_eV": 2.67}, {"charges": "0/-1", "above_valence_band_eV": 2.5, "below_conduction_band_eV": 0.25}, {"charges": "-1/-2", "above_valence_band_eV": 2.62, "below_conduction_band_eV": 0.13}], "formation_energy_with_fermi_level_at_valence_band_top_eV": {"+1": 2.17, "0": 2.25, "-1": 4.75, "-2": 7.37}, "formation_energy_with_fermi_level_in_mid_gap_eV": 2.25, "growth_for_these_energies": {"favours_the_defect": "most", "chemical_potentials_from_elements_at_0_K_eV": {"O": -5.03, "Te": -1.03}, "in_equilibrium_with": ["solid MgTe from the Materials Project", "solid MgO from the Materials Project"]}, "unpaired_electrons": {"+1": 1, "0": 0, "-1": 1, "-2": 0}, "capture_of_a_carrier": {"charge_before": -1, "captures": "hole", "zero_phonon_line_eV": 2.5, "relaxation_energy_eV": 0.68, "mean_phonon_energy_meV": null, "huang_rhys_factor": null, "classical_barrier_to_nonradiative_capture_eV": null, "emission_peak_if_radiative_eV": 1.82, "emission_width_at_300_K_eV": null}}, "bader_charges": {"method": "Bader's partition of r²SCAN+rVV10's density in our DFT code, on VASP's structures and spins, in units of e. They are usually much smaller than formal charges.", "by_the_cell's_charge": {"0": {"guest": -1.74, "atom_that_it_replaces": -1.36, "nearest_neighbours": [{"element": "Mg", "count": 3, "mean_charge": 1.66, "in_the_perfect_crystal": 1.6}]}, "−1": {"guest": -1.76, "atom_that_it_replaces": -1.36, "nearest_neighbours": [{"element": "Mg", "count": 3, "mean_charge": 1.65, "in_the_perfect_crystal": 1.6}]}, "−2": {"guest": -1.77, "atom_that_it_replaces": -1.36, "nearest_neighbours": [{"element": "Mg", "count": 3, "mean_charge": 1.64, "in_the_perfect_crystal": 1.6}]}}}, "second_code": {"method": "Our DFT code repeated the stable states in r²SCAN+rVV10 as single points on VASP's structures and spins, with its own PAW files and its own energies of the elements. It then searched each for a lower electronic state, with the spin free and the atoms held. The structures, the band edges, any change in a larger supercell and any hydrogen-like estimate are taken from the first calculation, so those aren't checked. For a localised carrier only the closed shell at its structure was repeated, since its energy is taken from that.", "levels_above_valence_band": {"(+1/0)": {"VASP_eV": 0.08, "dft_eV": 0.08, "difference_as_percent_of_the_gap": -0.2}, "(0/−1)": {"VASP_eV": 2.5, "dft_eV": 2.51, "difference_as_percent_of_the_gap": 0.6}, "(−1/−2)": {"VASP_eV": 2.62, "dft_eV": 2.63, "difference_as_percent_of_the_gap": 0.2}}, "formation_energy_from_the_elements_in_mid_gap": {"VASP_eV": -1.87, "dft_eV": -1.75, "difference_as_percent": 6.3}, "search_by_charge": {"0": "It found no state more than 0.05 eV lower.", "−1": "It found no state more than 0.05 eV lower.", "−2": "It found no state more than 0.05 eV lower."}}, "g0w0": {"method": "Our DFT code ran G₀W₀ from r²SCAN, without spin–orbit coupling, on the host's own cell, with a k-mesh of 3×3×3, and on the defect's closed shells, with the supercell's 48 sites and one k-point. A closed shell's quasiparticle gives the level with the atoms held, and our own code corrects that for the cell's size, taking its charge as a point. VASP's energy of the relaxation that follows is added where an electron leaves, and subtracted where one arrives. A level that takes several electrons at once is the mean of its steps. These levels weren't converged in the cell's size or checked against measurements, and a d or f level can depend strongly on the functional from which G₀W₀ starts.", "host's_gap_eV": 3.29, "levels": {"(0/−1)": {"r²SCAN+rVV10's_level_as_percent_of_HSE06's_gap": 91, "G₀W₀'s_level_above_its_valence_band_eV": 2.99, "as_percent_of_its_gap": 91, "steps": [{"from_charge": 0, "to_charge": -1, "G₀W₀'s_level_with_the_atoms_held_eV": 3.89, "r²SCAN+rVV10's_relaxation_energy_eV": 0.85, "change_in_a_larger_supercell_eV": -0.05}]}, "(−1/−2)": {"r²SCAN+rVV10's_level_as_percent_of_HSE06's_gap": 95, "G₀W₀'s_level_above_its_valence_band_eV": 2.93, "as_percent_of_its_gap": 89, "steps": [{"from_charge": -2, "to_charge": -1, "G₀W₀'s_level_with_the_atoms_held_eV": 2.27, "r²SCAN+rVV10's_relaxation_energy_eV": 0.66}]}}}}, "HSE06": {"method": {"name": "HSE06 supercell at one k-point, with the atoms relaxed from where r²SCAN+rVV10 left them after a search in PBEsol, and also from where the other hybrid did, and corrected for its size, with r²SCAN+rVV10's changes of energy in a larger supercell of 96 atoms", "program": "Our DFT code, after the semilocal runs in VASP 6.6.1, with our own scripts for the search, the relaxations and the size correction", "known_error": "As it's run here, against 18 measured levels of s and p elements on a site (13 in Si or Ge), this method was 0.08 eV off on average, or 9% of the gap (36% at worst), and mostly too high, where guessing mid-gap is 32% off. That passed our mark. The tests of the method as it's run here weren't blind: the calculation, and our rules for which values count, were refined after results on those cases had been seen, though nothing was fitted to them. It usually binds a localised hole less deeply than the study in r²SCAN does."}, "values": {"host_band_gap_eV": 2.75, "stable_charges": [0, -1, -2], "transition_levels": [{"charges": "0/-1", "above_valence_band_eV": 2.61, "below_conduction_band_eV": 0.15}, {"charges": "-1/-2", "above_valence_band_eV": 2.64, "below_conduction_band_eV": 0.12}]}}, "DD-RSH-CAM": {"method": {"name": "DD-RSH-CAM supercell at one k-point, with the atoms relaxed from where r²SCAN+rVV10 left them after a search in PBEsol, and corrected for its size, with r²SCAN+rVV10's changes of energy in a larger supercell of 96 atoms", "program": "Our DFT code, after the semilocal runs in VASP 6.6.1, with our own scripts for the search, the relaxations and the size correction", "known_error": "As it's run here, against 16 measured levels of s and p elements on a site (13 in Si or Ge), this method was 0.10 eV off on average, or 10% of the gap (42% at worst), and mostly too high, where guessing mid-gap is 31% off. That passed our mark. It gave no value for 2 more. The tests of the method as it's run here weren't blind: the calculation, and our rules for which values count, were refined after results on those cases had been seen, though nothing was fitted to them. Localised holes have come out over 1 eV too deep, which for Li in MgO is over 150% of the measured depth."}, "values": {"host_band_gap_eV": 3.36, "stable_charges": [1, 0, -1, -2], "transition_levels": [{"charges": "+1/0", "above_valence_band_eV": 0.11, "below_conduction_band_eV": 3.24}, {"charges": "0/-1", "above_valence_band_eV": 2.94, "below_conduction_band_eV": 0.42}, {"charges": "-1/-2", "above_valence_band_eV": 2.99, "below_conduction_band_eV": 0.37}], "capture_of_a_carrier": {"charge_before": -1, "captures": "hole", "zero_phonon_line_eV": 2.94, "relaxation_energy_eV": 0.8, "mean_phonon_energy_meV": null, "huang_rhys_factor": null, "classical_barrier_to_nonradiative_capture_eV": null, "emission_peak_if_radiative_eV": 2.14, "emission_width_at_300_K_eV": null}}}}, "agreement": "The functionals r²SCAN+rVV10, HSE06 and DD-RSH-CAM agree that this defect can turn negative (an acceptor level), but not on whether it can also turn positive (a donor level): in r²SCAN+rVV10 and DD-RSH-CAM it is stable at a charge of +1, 0, −1 and −2; in HSE06 at 0, −1 and −2. A level counts here however deep it is, and needn't dope the crystal. Of the levels that can be compared, (0/−1) differs most: r²SCAN+rVV10, HSE06 and DD-RSH-CAM put it 91%, 95% and 88% of the way up their gaps, and differ by 7% of the gap. These results aren't independent: the hybrids start from r²SCAN+rVV10's structures and spins, or from each other's, and try no other charge, and r²SCAN+rVV10 takes HSE06's band edges.", "formation_energy_from_the_elements_in_mid_gap": {"about": "The guest comes from its element at 0 K, and any atom that it replaces returns to its own, so no compound limits their chemical potentials. The Fermi level is in the middle of HSE06's gap, and each method has its own lowest charge there. The elements have r²SCAN's structures and magnetic orders in each method, but for weak moments and moves worth under 0.05 eV, and any change that r²SCAN found in a larger supercell is added in each. Unless it's noted otherwise, the r²SCAN and rev-vdW-DF2 values are VASP's, shifted by our DFT code's difference from it on single points in r²SCAN. The HSE06 value comes from the same code and supercells as its levels, with no dispersion forces. The rev-vdW-DF2 value comes from single points in VASP on r²SCAN's structures and spins, at each charge within 0.5 eV of the lowest in r²SCAN. HSE06's and rev-vdW-DF2's formation energies haven't been checked against measurements.", "r²SCAN+rVV10": {"program": "VASP, shifted towards our DFT code", "charge": 0, "energy_eV": -1.75}, "HSE06": {"program": "our DFT code", "charge": 0, "energy_eV": -1.53, "by_charge_with_fermi_level_at_valence_band_top_eV": {"0": -1.53, "−1": 1.08, "−2": 3.71}}, "rev-vdW-DF2": {"program": "VASP, shifted towards our DFT code", "charge": 0, "energy_eV": -2.14}, "agreement": {"on_the_sign": "they agree", "spread_eV": 0.61, "spread_as_percent_of_the_mean_size": 34}}, "explaining_quantities": {"about": "These are for the first supercell, and the charges that came out stable, except those whose energy is only an estimate. Each functional relaxes from the last one's structure, and stops once it's predicted to gain under 8 meV more (16 in r²SCAN, after its first step), so distances may be a few hundredths of an Å off its own minimum, or still the last one's. One k-point can split bonds that should be equal, by as much as 6% for a soft centre in a narrow gap, and so a splitting of that size doesn't show a real distortion. A guest's move off its site may be false too. Orbitals are Kohn–Sham ones at the supercell's one k-point, which misses the band edges, and count from that functional's own valence-band top with no correction for the cell's charge, so they aren't transition levels. The nearest atoms needn't all be bonded.", "host_band_edges_on_r²SCAN+rVV10's_structure_with_the_mean_potentials_aligned": {"r²SCAN+rVV10": {"valence_band_top_eV": 0.0, "conduction_band_bottom_eV": 2.4}, "HSE06": {"valence_band_top_eV": -0.29, "conduction_band_bottom_eV": 2.46}}, "host_static_permittivity_in_r²SCAN_principal_values": [7.9, 7.9, 7.9], "r²SCAN+rVV10": {"moments_and_shares": "within VASP's atomic spheres", "nearest_atoms_of_the_replaced_atom_Å": {"Mg": [2.78, 2.78, 2.79], "Cd": [2.83]}, "by_charge": {"+1": {"nearest_atoms_Å": {"Mg": [1.93, 1.94, 1.94], "Te": [3.95]}, "guest_off_its_site_Å": 0.59, "largest_move_of_a_host_atom_Å": 0.84, "percent_of_the_trapped_carrier_on_the_guest": 0}, "0": {"no_atom_moved_in_this_functional": true, "nearest_atoms_Å": {"Mg": [1.95, 1.95, 1.95], "Te": [3.94]}, "guest_off_its_site_Å": 0.63, "largest_move_of_a_host_atom_Å": 0.71, "the_cell's_moment_μB": 0, "highest_filled_orbital": {"eV": -0.11, "percent_on_the_guest": 0}, "lowest_empty_orbital": {"eV": 2.86, "percent_on_the_guest": 4}}, "-1": {"no_atom_moved_in_this_functional": true, "nearest_atoms_Å": {"Mg": [1.94, 1.95, 1.96], "Cd": [3.12]}, "guest_off_its_site_Å": 0.67, "largest_move_of_a_host_atom_Å": 0.72, "the_cell's_moment_μB": 1, "moment_on_the_guest_μB": 0.07, "highest_filled_orbital": {"eV": 1.65, "percent_on_the_guest": 15}, "lowest_empty_orbital": {"eV": 2.37, "percent_on_the_guest": 11}}, "-2": {"no_atom_moved_in_this_functional": true, "nearest_atoms_Å": {"Mg": [1.91, 1.94, 1.95], "Cd": [3.13]}, "guest_off_its_site_Å": 1.1, "largest_move_of_a_host_atom_Å": 0.91, "the_cell's_moment_μB": 0, "highest_filled_orbital": {"eV": 1.44, "percent_on_the_guest": 21}, "lowest_empty_orbital": {"eV": 3.23, "percent_on_the_guest": 2}}}}, "HSE06": {"moments_and_shares": "Hirshfeld's and Voronoi's, in our DFT code", "nearest_atoms_of_the_replaced_atom_Å": {"Mg": [2.78, 2.78, 2.79], "Cd": [2.83]}, "by_charge": {"0": {"nearest_atoms_Å": {"Mg": [1.95, 1.95, 1.95], "Te": [3.95]}, "guest_off_its_site_Å": 0.62, "largest_move_of_a_host_atom_Å": 0.71, "the_cell's_moment_μB": 0, "highest_filled_orbital": {"eV": -0.13, "percent_on_the_guest": 0}, "lowest_empty_orbital": {"eV": 3.31, "percent_on_the_guest": 8}}, "-1": {"nearest_atoms_Å": {"Mg": [1.94, 1.95, 1.96], "Cd": [3.15]}, "guest_off_its_site_Å": 0.68, "largest_move_of_a_host_atom_Å": 0.71, "the_cell's_moment_μB": 1, "moment_on_the_guest_μB": 0.08, "highest_filled_orbital": {"eV": 1.79, "percent_on_the_guest": 10}, "lowest_empty_orbital": {"eV": 2.81, "percent_on_the_guest": 9}}, "-2": {"nearest_atoms_Å": {"Mg": [1.91, 1.94, 1.95], "Cd": [3.15]}, "guest_off_its_site_Å": 1.09, "largest_move_of_a_host_atom_Å": 0.91, "the_cell's_moment_μB": 0, "highest_filled_orbital": {"eV": 1.5, "percent_on_the_guest": 11}, "lowest_empty_orbital": {"eV": 3.64, "percent_on_the_guest": 2}}}}, "DD-RSH-CAM": {"moments_and_shares": "Hirshfeld's and Voronoi's, in our DFT code", "nearest_atoms_of_the_replaced_atom_Å": {"Mg": [2.78, 2.78, 2.78], "Cd": [2.84]}, "by_charge": {"+1": {"nearest_atoms_Å": {"Mg": [1.89, 1.9, 1.9], "Te": [3.9]}, "guest_off_its_site_Å": 0.65, "largest_move_of_a_host_atom_Å": 0.9, "the_cell's_moment_μB": 1, "moment_on_the_guest_μB": 0.0, "highest_filled_orbital": {"eV": -0.21, "percent_on_the_guest": 0}, "lowest_empty_orbital": {"eV": 0.92, "percent_on_the_guest": 0}}, "0": {"nearest_atoms_Å": {"Mg": [1.94, 1.94, 1.95], "Te": [3.94]}, "guest_off_its_site_Å": 0.62, "largest_move_of_a_host_atom_Å": 0.71, "the_cell's_moment_μB": 0, "highest_filled_orbital": {"eV": -0.13, "percent_on_the_guest": 0}, "lowest_empty_orbital": {"eV": 3.87, "percent_on_the_guest": 8}}, "-1": {"nearest_atoms_Å": {"Mg": [1.93, 1.94, 1.95], "Cd": [3.15]}, "guest_off_its_site_Å": 0.68, "largest_move_of_a_host_atom_Å": 0.72, "the_cell's_moment_μB": 1, "moment_on_the_guest_μB": 0.09, "highest_filled_orbital": {"eV": 1.89, "percent_on_the_guest": 9}, "lowest_empty_orbital": {"eV": 3.39, "percent_on_the_guest": 9}}, "-2": {"nearest_atoms_Å": {"Mg": [1.89, 1.91, 1.92], "Cd": [3.18]}, "guest_off_its_site_Å": 1.07, "largest_move_of_a_host_atom_Å": 0.95, "the_cell's_moment_μB": 0, "highest_filled_orbital": {"eV": 1.63, "percent_on_the_guest": 9}, "lowest_empty_orbital": {"eV": 4.23, "percent_on_the_guest": 2}}}}}, "structure": {"host": {"relaxed_in": "r²SCAN+rVV10", "relaxed_by": "our DFT code", "cell": {"a": 6.458}, "sites": [["Mg", "3c", 0, 0.5, 0.5], ["Cd", "1a", 0, 0, 0], ["Te", "4e", 0.2529, 0.2529, 0.2529]], "starting_structure": "an ordered model of a disordered alloy, made by putting other elements into a structure from the Materials Project or the Crystallography Open Database and relaxing it with the learned potential PET-OMat"}, "defect_in_r²SCAN+rVV10": {"supercell_vectors_Å": [[6.458, -6.458, 6.458], [6.458, -6.458, -6.458], [6.458, 12.917, 0.0]], "the_16_nearest_atoms_from_the_guest_by_charge_Å": {"+1": [["Mg", 0.97, -1.36, 0.97], ["Mg", -1.43, 0.93, 0.93], ["Mg", 0.93, 0.93, -1.42], ["Te", 2.83, 2.73, -0.3], ["Te", -0.3, 2.71, 2.87], ["Cd", -2.24, -2.39, -2.32], ["Te", 2.87, -0.38, 2.82], ["Te", 2.68, -0.4, -3.36], ["Te", -3.35, -0.36, 2.71], ["Te", -3.41, 2.67, -0.29], ["Te", -0.26, 2.64, -3.43], ["Te", -0.12, -3.5, 2.62], ["Te", 2.68, -3.52, -0.22], ["Mg", 1.31, 4.42, 1.31], ["Mg", 4.54, 1.22, 1.28], ["Mg", 1.37, 1.21, 4.53]], "0": [["Mg", -1.44, 0.93, 0.92], ["Mg", 0.93, 0.91, -1.46], ["Mg", 0.94, -1.44, 0.92], ["Te", 2.78, 2.77, -0.34], ["Te", -0.35, 2.77, 2.8], ["Te", 2.79, -0.38, 2.79], ["Cd", -2.41, -2.38, -2.41], ["Te", -0.28, -3.43, 2.67], ["Te", -0.32, 2.65, -3.44], ["Te", 2.67, -0.33, -3.45], ["Te", -3.46, -0.28, 2.68], ["Te", -3.5, 2.68, -0.28], ["Te", 2.69, -3.49, -0.29], ["Mg", 1.24, 4.45, 1.25], ["Mg", 4.47, 1.2, 1.23], ["Mg", 1.26, 1.24, 4.47]], "-1": [["Mg", 0.89, -1.5, 0.86], ["Mg", -1.5, 0.89, 0.86], ["Mg", 0.84, 0.83, -1.56], ["Cd", -1.76, -1.78, -1.87], ["Te", 2.73, 2.72, -0.44], ["Te", -0.39, 2.74, 2.74], ["Te", 2.76, -0.42, 2.74], ["Te", -0.31, -3.48, 2.63], ["Te", -3.49, -0.32, 2.64], ["Te", -0.35, 2.63, -3.53], ["Te", 2.65, -3.52, -0.35], ["Te", -3.52, 2.67, -0.35], ["Te", 2.66, -0.36, -3.53], ["Mg", 4.42, 1.19, 1.18], ["Mg", 1.22, 4.42, 1.19], ["Mg", 1.22, 1.2, 4.42]], "-2": [["Mg", 0.75, -1.61, 0.7], ["Mg", -1.75, 0.67, 0.51], ["Mg", 0.47, 0.57, -1.8], ["Cd", -1.86, -1.38, -2.11], ["Te", -0.7, 2.62, 2.42], ["Te", 2.43, 2.59, -0.8], ["Te", 2.59, -0.52, 2.54], ["Te", -0.61, -3.6, 2.32], ["Mg", 0.92, 1.1, 4.1], ["Mg", 4.11, 1.1, 0.86], ["Te", 2.38, -3.63, -0.68], ["Mg", 0.95, 4.26, 0.88], ["Te", -3.79, -0.43, 2.32], ["Te", 2.36, -0.48, -3.87], ["Te", -3.8, 2.52, -0.65], ["Te", -0.62, 2.49, -3.86]]}}}, "notes": {"on all the methods": ["Charges from +2 to −2 were calculated, in a supercell of 48 atoms whose images lie 11.2 Å apart. There, at one mean-value k-point, away from Γ, VASP relaxed 60 defect structures with PBEsol, and then, with r²SCAN+rVV10, the best at each charge that the defect held. A relaxation stops, often at its first step in the second functional, once it is predicted to gain under 4 meV more in the first or 8 meV in the second (16 after its first step), and that gain is counted. One that runs out of steps may have up to 50 meV left. The size correction (after Kumagai and Oba) uses a static permittivity of 7.9. Of the structures in PBEsol, 32 began from random distortions, at charges of +1, 0, −1 and −2, and five of these came to no usable end. Where PBEsol left other forms near the best there, the lowest few were relaxed in r²SCAN+rVV10 too. Last, seven in PBEsol began from the best structure of a nearby charge. That stage found no clearly lower state that is counted.", "An electron that might trap itself beside it wasn't sought.", "Only the nearest neighbours are listed, so longer bonds may be left out.", "Every value leaves out spin–orbit coupling, which in r²SCAN+rVV10 narrows the host's gap by 0.26 eV (11%).", "The host was relaxed with its symmetry kept. On a coarser k-mesh that both codes took, VASP's gap with the supercell's PAW files differs from our DFT code's in HSE06 by −0.081 eV (−3.0%), and in DD-RSH-CAM by −0.085 eV (−2.5%). The conduction-band bottom is set by our DFT code's gap, so depths below it from VASP's cells would change by as much against VASP's own.", "DD-RSH-CAM's share of exact exchange comes from the electronic permittivity in r²SCAN, and wasn't made self-consistent. Fitted to the screening in the random-phase approximation on r²SCAN's bands, its inverse range is 1.11 Å⁻¹.", "The search can still miss a lower structure. In 91 settled defects of a random sample, twelve further random starting structures at each charge that they held lowered the least energy at some Fermi level by over 0.1 eV in 11, in r²SCAN's first supercell. The median of those falls was 0.4 eV (17% of the gap), and the largest 1.9 eV. Counting unstable charges too, 27 of 424 states fell by over 0.1 eV. This record's values include no such further random structures.", "To scale any error here, 0.1 eV is 3.6% of this crystal's gap in HSE06. The tests and other runs of ours that the methods' notes cite mostly used earlier builds of the programs."], "on r²SCAN+rVV10": ["Aligned by the mean electrostatic potential, HSE06's valence-band top lies 0.29 eV below r²SCAN+rVV10's, and its conduction-band bottom 0.06 eV above r²SCAN+rVV10's, whose gap is 2.40 eV with the supercell's settings. Unless it is said below, a deep level stays put while those edges move, so its depth changes by that edge's shift.", "With r²SCAN+rVV10, VASP also relaxed the states that are stable or nearly so in a larger supercell, of 96 atoms whose images lie 15.8 Å apart, and corrected them likewise. That changed their energies by −0.12 eV at +1, −0.01 eV at +1 with the hole trapped, 0.00 eV at 0, −0.05 eV at −1 and −0.05 eV at −2. The results include those changes, while the structures and the relaxation that follows a capture are the first cell's. Any other charge takes the change of the nearest one that was repeated without a trapped carrier. Counting from the valence-band top, the first cell alone gave (+1/0) at 0.07 eV; (0/−1) at 2.55 eV; (−1/−2) at 2.63 eV.", "At the level (+1/0) the hole is localised on a single Te (one with 1 Cd and 3 Mg neighbours). Its energy is taken from the orbital that it empties, in the distorted cell with that orbital filled, since r²SCAN would spread it out, and moves with the valence-band top from r²SCAN to HSE06.", "At a charge of 0, it has 3 Mg at 1.95 Å, where Te had 3 Mg at 2.79 Å and 1 Cd at 2.83 Å (of which 1 Cd is now 4.16 Å away), and lies 0.6 Å off the site, and 3 Mg atoms have moved 0.7 Å towards the defect's site. At a charge of −1, with one unpaired electron and 41% of the atoms' spin on one Cd, it has 3 Mg at 1.95 Å, where Te had 3 Mg at 2.79 Å and 1 Cd at 2.83 Å (of which 1 Cd is now 3.12 Å away), and lies 0.7 Å off the site, and 3 Mg atoms have moved 0.7 Å towards the defect's site. At a charge of −2, it has 3 Mg at 1.91 to 1.95 Å, where Te had 3 Mg at 2.79 Å and 1 Cd at 2.83 Å (of which 1 Cd is now 3.13 Å away), and lies 1.1 Å off the site, and one Cd atom has moved 0.9 Å towards the defect's site. At a charge of +1 the defect has the localised hole. 44% of its orbital is on one Te, with 24% in all on two more Te, up to 4.4 Å away. The first Te's 3 bonds to Mg, of 2.79 to 2.95 Å, lengthen by between 0.06 and 0.09 Å, and its bond to Cd, of 2.84 Å, lengthens by 0.29 Å.", "These energies put the crystal 1 meV per atom above its competing phases of other formulas, which is within the functional's error, so it is taken as level with them, which narrows the chemical potentials' range or fixes them.", "At a charge of −1 the defect can capture a hole from the valence-band top, which frees 2.50 eV. The atoms then move, by 11.9 amu^½ Å in mass-weighted distance, and give 0.68 eV to phonons, so the emission peaks at 1.82 eV. Of that relaxation, 0.08 eV is the correction for the cell's size, mostly for the ions' polarisation beyond it. The motion and its forces are only those within the cell. Any error in HSE06's gap passes into these energies. So this capture's relaxation may include a step from one well to another, which one pair of parabolas doesn't describe, and no phonon energy, Huang–Rhys factor, barrier or width is given. In our tests of an earlier version of this method in GaN, emission peaks were 0.15 to 0.9 eV too low, or 4 to 26% of its gap.", "That near the conduction-band bottom, and at so high a charge, (−1/−2) may not lie in the gap at all, given the error of the correction for the cell's size.", "With the Fermi level at the valence-band top, the formation energy is 3.32 eV at a charge of +2. By these runs that charge is never stable, and in a larger cell the defect may not keep it.", "O₂ is taken as no richer than at 1000 K and 1 bar, and all else is at 0 K.", "At a charge of +1 the hole is no deeper than so loose a carrier can come out too deep, so it may not be localised at all. In GaN, two holes that spread as far over their neighbours as this one still came out about 0.2 eV too deep, or 6% of its gap, in the larger supercell. The level (+1/0) lies so near the valence-band top that the charge +1 may not be stable. The charge −1 is stable by only 0.06 eV, which is within this method's error, so it may not be stable at all. HSE06 often makes so wide a gap too narrow, by a few tenths of an eV or, in the widest, by over 2 eV, so levels may lie further from one edge or both than is given, and one just inside the true gap may be missed. The edges' error also passes into the formation energies of charged states, and of those with a shallow or localised carrier.", "The chemical potentials rest on energies at 0 K in r²SCAN+rVV10, by our DFT code, of the elements, the host and any competing phases, each relaxed within its symmetry and searched for lower magnetic states in small cells. Those phases were picked from lists of known and predicted crystals by earlier calculations and learned potentials' estimates, so one may have been missed. Unmeasured cells that seem to be only the host with a little of the guest weren't counted.", "The formation energy depends only on the difference between the two chemical potentials, and other pairs may give the same."], "on HSE06": ["Our DFT code then relaxed the perfect cell and seven of the defect's structures in HSE06, on the same lattice but without dispersion forces. The perfect cell's atoms hardly moved. The valence-band top and the gap of 2.75 eV are HSE06's by our DFT code for the crystal's own cell, whose atoms were relaxed likewise, but on a k-mesh and with its symmetry kept. That hardly changed the gap.", "At each structure's end our DFT code searched for a lower electronic state, with the net spin free. The atoms were held in that search, so it can miss a state that is lower only once they have moved. For the states that count it found none more than 0.03 eV lower.", "At a charge of +1 the defect was also relaxed from the structure and spin that it has in DD-RSH-CAM, which gave the state that counts, whose gain on relaxing is from there.", "With r²SCAN+rVV10, VASP also relaxed the states that are stable or nearly so in a larger supercell, of 96 atoms whose images lie 15.8 Å apart, and corrected them likewise. That changed their energies by −0.01 eV at +1, 0.00 eV at 0, −0.05 eV at −1 and −0.05 eV at −2. HSE06 wasn't run in that cell, and its energies at those charges are given the same changes. Any other charge takes the change of the nearest one that was repeated without a trapped carrier. Where its own hole is spread and not trapped, that state takes the change of the one without it.", "As the Fermi level rises through the gap, the defect's charge goes from 0 to −1, then −2. (0/−1) lies 2.61 eV above the valence-band top and 0.15 eV below the conduction-band bottom. (−1/−2) lies 2.64 eV above the valence-band top and 0.12 eV below the conduction-band bottom. No positive state was found to be stable in the gap (though the crossing (+1/0) lies only 0.15 eV inside the valence band).", "Counting from the valence-band top, the study from r²SCAN+rVV10's energies, in the same gap, has (+1/0) at 0.08 eV; (0/−1) at 2.50 eV; (−1/−2) at 2.62 eV. That study's energy at a charge of +1 isn't plain r²SCAN's, whose self-interaction tends to spread a carrier. The trapped hole's energy is taken from its orbital, as calculated in the same structure without that carrier.", "At a charge of 0, it has 3 Mg at 1.95 Å, where Te had 3 Mg at 2.79 Å and 1 Cd at 2.83 Å (of which 1 Cd is now 4.13 Å away), and lies 0.6 Å off the site, and 3 Mg atoms have moved 0.7 Å towards the defect's site. At a charge of −1, with one unpaired electron and 40% of the atoms' spin on one Cd, it has 3 Mg at 1.95 Å, where Te had 3 Mg at 2.79 Å and 1 Cd at 2.83 Å (of which 1 Cd is now 3.15 Å away), and lies 0.7 Å off the site, and 3 Mg atoms have moved 0.7 Å towards the defect's site. At a charge of −2, it has 3 Mg at 1.91 to 1.95 Å, where Te had 3 Mg at 2.79 Å and 1 Cd at 2.83 Å (of which 1 Cd is now 3.15 Å away), and lies 1.1 Å off the site, and 2 Mg atoms have moved 0.8 to 0.9 Å towards the defect's site.", "The defect's own relaxation in HSE06 gained 0.01 eV at +2, 0.04 eV at +1, 0.00 eV at 0, 0.01 eV at −1 and 0.02 eV at −2.", "That near the conduction-band bottom, and at so high a charge, (−1/−2) may not lie in the gap at all, given the error of the correction for the cell's size.", "The charge −1 is stable by only 0.02 eV, which is within this method's error, so it may not be stable at all. HSE06 often makes so wide a gap too narrow, by a few tenths of an eV or, in the widest, by over 2 eV, so levels may lie further from one edge or both than is given, and one just inside the true gap may be missed."], "on DD-RSH-CAM": ["Our DFT code then relaxed the perfect cell and six of the defect's structures in DD-RSH-CAM, on the same lattice but without dispersion forces. The perfect cell's atoms moved by up to 0.01 Å, which gained 0.00 eV, and the defect's structures were given the same moves beforehand. The valence-band top and the gap of 3.36 eV are DD-RSH-CAM's by our DFT code for the crystal's own cell, whose atoms were relaxed likewise, but on a k-mesh and with its symmetry kept. That narrowed the gap by 0.01 eV. DD-RSH-CAM's share of exact exchange falls from 100% at short range to 18% at long range, which is the inverse of the crystal's electronic permittivity, and is half way between at 0.4 Å.", "At each structure's end our DFT code searched for a lower electronic state, with the net spin free. The atoms were held in that search, so it can miss a state that is lower only once they have moved. For the states that count it found none more than 0.03 eV lower.", "With r²SCAN+rVV10, VASP also relaxed the states that are stable or nearly so in a larger supercell, of 96 atoms whose images lie 15.8 Å apart, and corrected them likewise. That changed their energies by −0.01 eV at +1, 0.00 eV at 0, −0.05 eV at −1 and −0.05 eV at −2. DD-RSH-CAM wasn't run in that cell, and its energies at those charges are given the same changes. Any other charge takes the change of the nearest one that was repeated without a trapped carrier. Where its own hole is spread and not trapped, that state takes the change of the one without it.", "As the Fermi level rises through the gap, the defect's charge goes from +1 to 0, then −1, then −2. (+1/0) lies 0.11 eV above the valence-band top and 3.24 eV below the conduction-band bottom. (0/−1) lies 2.94 eV above the valence-band top and 0.42 eV below the conduction-band bottom. (−1/−2) lies 2.99 eV above the valence-band top and 0.37 eV below the conduction-band bottom.", "Counting from the valence-band top, the study from r²SCAN+rVV10's energies, in HSE06's gap of 2.8 eV, has (+1/0) at 0.08 eV; (0/−1) at 2.50 eV; (−1/−2) at 2.62 eV. That puts (+1/0) 2.67 eV, (0/−1) 0.25 eV and (−1/−2) 0.13 eV below HSE06's conduction-band bottom. That study's energy at a charge of +1 isn't plain r²SCAN's, whose self-interaction tends to spread a carrier. The trapped hole's energy is taken from its orbital, as calculated in the same structure without that carrier.", "At a charge of 0, it has 3 Mg at 1.94 Å, where Te had 3 Mg at 2.78 Å and 1 Cd at 2.83 Å (of which 1 Cd is now 4.13 Å away), and lies 0.6 Å off the site, and 3 Mg atoms have moved 0.7 Å towards the defect's site. At a charge of +1, with one unpaired electron and 68% of the atoms' spin on two Te, it has 3 Mg at 1.89 Å, where Te had 3 Mg at 2.78 Å and 1 Cd at 2.83 Å (of which 1 Cd is now 4.15 Å away), and lies 0.6 Å off the site, and 3 Mg atoms have moved 0.7 to 0.9 Å towards the defect's site. At a charge of −1, with one unpaired electron and 40% of the atoms' spin on one Cd, it has 3 Mg at 1.94 Å, where Te had 3 Mg at 2.78 Å and 1 Cd at 2.83 Å (of which 1 Cd is now 3.15 Å away), and lies 0.7 Å off the site, and 3 Mg atoms have moved 0.7 Å towards the defect's site. At a charge of −2, it has 3 Mg at 1.89 to 1.92 Å, where Te had 3 Mg at 2.78 Å and 1 Cd at 2.83 Å (of which 1 Cd is now 3.18 Å away), and lies 1.1 Å off the site, and 2 Mg atoms have moved 0.8 to 0.9 Å towards the defect's site.", "At a charge of +2 it can rearrange, but the best such structure that was found misses being stable by 0.35 eV where it comes nearest: it has 1 Te at 1.97 Å and 2 Mg at 1.99 Å, where Te had 3 Mg at 2.78 Å and 1 Cd at 2.83 Å (of which 1 Mg is now 5.00 Å away and 1 Cd is now 3.72 Å away), and lies 1.5 Å off the site, and one Te atom has moved 1.9 Å towards the defect's site.", "The defect's own relaxation in DD-RSH-CAM gained 0.05 eV at +2, 0.11 eV at +1, 0.02 eV at 0, 0.02 eV at −1 and 0.05 eV at −2.", "At a charge of −1 the defect can capture a hole from the valence-band top, which frees 2.94 eV. The atoms then move, by 11.3 amu^½ Å in mass-weighted distance, and give 0.80 eV to phonons, so the emission peaks at 2.14 eV. Of that relaxation, 0.08 eV is the correction for the cell's size, mostly for the ions' polarisation beyond it. The motion and its forces are only those within the cell. Any error in DD-RSH-CAM's gap passes into these energies. So this capture's relaxation may include a step from one well to another, which one pair of parabolas doesn't describe, and no phonon energy, Huang–Rhys factor, barrier or width is given. This hybrid's light, as it's calculated here, wasn't checked against measurement.", "The charge −1 is stable by only 0.03 eV, which is within this method's error, so it may not be stable at all. The level (+1/0) lies so near the valence-band top that the charge +1 may not be stable.", "The search can miss holes that are trapped on separate anions, and the hybrid was given a further start for them only where its notes say so, on one choice of atoms. So a state with several holes may lie lower than any here, by some tenths of an eV or more, which would move or add levels on the valence band's side."]}, "run_times": ["HSE06 single point, with a search for lower states, in our DFT code (48 atoms): 601 s on 8 vCPUs (Intel Xeon).", "HSE06 relaxation, with a search for lower states, in our DFT code, 8 runs (48 atoms): 244 to 2,349 s each on 8 vCPUs (AMD EPYC, Intel Xeon).", "HSE06 band edges of the host in our DFT code, 2 runs (8 atoms): 17 to 38 s each on 16 vCPUs (AMD EPYC, Intel Xeon).", "HSE06 relaxation of the host's own cell in our DFT code (8 atoms): 12 s on 8 vCPUs (Intel Xeon).", "DD-RSH-CAM single point, with a search for lower states, in our DFT code, 2 runs (48 atoms): 288 to 913 s each on 8 vCPUs (AMD EPYC, Intel Xeon).", "DD-RSH-CAM relaxation, with a search for lower states, in our DFT code, 7 runs (48 atoms): 659 to 4,260 s each on 8 vCPUs (AMD EPYC, Intel Xeon).", "DD-RSH-CAM band edges of the host in our DFT code, 2 runs (8 atoms): 24 to 75 s each on 16 vCPUs (AMD EPYC, Intel Xeon).", "DD-RSH-CAM relaxation of the host's own cell in our DFT code (8 atoms): 51 s on 8 vCPUs (Intel Xeon).", "HSE06 single point of a reference in our DFT code, 2 runs (2 to 3 atoms): 10 to 43 s each on 8 vCPUs (AMD EPYC).", "r²SCAN+rVV10 single point, with a search for lower states, in our DFT code, 5 runs (48 atoms): 65 to 205 s each on 8 vCPUs (AMD EPYC, Intel Xeon).", "r²SCAN+rVV10 single point of a reference in our DFT code, 2 runs (2 to 3 atoms): 9 to 19 s each on 8 vCPUs (AMD EPYC).", "G₀W₀ of the host in our DFT code (8 atoms): 13 s on 16 vCPUs (AMD EPYC).", "G₀W₀ of a doped supercell in our DFT code, 2 runs (48 atoms): 361 to 372 s each on 16 vCPUs (AMD EPYC)."]}